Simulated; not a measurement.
{"formula": "HfNbMnCo", "space_group": "F-43m", "property": "plasma frequency and Fermi velocity", "method": {"name": "r²SCAN", "program": "The DFT code and BoltzTraP2 26.3.1", "known_error": "In our tests on 28 metals, its plasma frequencies missed the measured ones by 13% in the median and were mostly too high, most of all in the magnets Fe and FeSn, at 1.7 and 2.6 times the measured."}, "notes": ["BoltzTraP2 interpolated the bands from 752 irreducible k-points. The sums over the Fermi surface are at 300 K, without spin–orbit coupling. The plasma frequency is Drude's, unscreened. All electrons are taken to have one mean free path λ, which isn't calculated. Correlations that make electrons heavier are left out.", "These are the figures of the magnetic order that is given, and can change much with that order.", "The remaining notes are on the crystal's structure and ground state.", "r²SCAN puts the magnetic metals Cr, Fe and Co too low in energy beside many of their compounds, so one that has been made can seem unstable, most of all where that element is among its competing phases.", "r²SCAN can give a metal moments that are too large, or that the real one lacks, and can choose the wrong order."], "structure": {"cell": {"a": 6.21}, "sites": [["Hf", "4a", 0, 0, 0], ["Nb", "4b", 0.5, 0.5, 0.5], ["Mn", "4c", 0.25, 0.25, 0.25], ["Co", "4d", 0.75, 0.75, 0.75]], "relaxed_in": "r²SCAN", "starting_structure": "a calculated one from the Alexandria database"}, "values": {"plasma_frequency_eV": 3.72, "rms_fermi_velocity_1e5_m_per_s": 4.19, "resistivity_times_mean_free_path_1e-16_ohm_m2": 15.4, "spin_polarisation_of_current_percent": 37}, "ground_state": {"method": "r²SCAN", "program": "dft", "energy_above_hull_meV_per_atom": 124, "magnetic_order": "ferromagnetic"}, "notes_on_the_results": {"notes": ["The mean plasma frequency is 3.09 eV for the majority spin and 2.08 eV for the minority spin, which add in squares. In these sums the two spins have 0.37 and 0.08 states per eV and atom, with root-mean-square velocities of 3.82 and 5.63 × 10⁵ m/s. With one relaxation time, the current's spin polarisation is 37%, in favour of the majority spin."]}, "run_times": {"this_property": ["r²SCAN single point with band energies, 6 runs (4 atoms, 15×15×15 k-mesh, spin-polarised): from 33 s (bands at 56 k-points) to 51 s (bands at 320 k-points) on 4 vCPUs (Intel Xeon), summing to 3.7 min.", "r²SCAN single point with band energies (4 atoms, 15×15×15 k-mesh, bands at 752 k-points, spin-polarised): 22 s on 16 vCPUs (Intel Xeon).", "BoltzTraP2, band interpolation and Boltzmann transport, 4 runs (4 atoms): from 8 s (6 bands, 286 irreducible k-points) to 12 s (6 bands, 752 irreducible k-points) on 4 vCPUs (AMD EPYC), summing to 39 s.", "Together these used 23 vCPU-minutes."]}}